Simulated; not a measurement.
{"formula": "Ca6Pb2NH", "space_group": "Fm-3m", "property": "orbital make-up of the electronic states", "method": {"name": "r²SCAN, with Löwdin's projections of the states", "program": "our DFT code", "known_error": "In our tests on 61 crystals, our DFT code and VASP agreed within 0.05 eV on a centre and 1 point on a share nine times in ten, but another choice of orbitals often changes a share by 10 to 60% of itself, and typically moves a centre by 0.1 eV, or by 0.3 for an early metal's d and 0.7 for a metal's p."}, "notes": ["Our DFT code projects the states on free atoms' orbitals, made orthogonal by Löwdin's method, and our own script averages over energy, so counts and shares are approximate.", "A shell's centre is the mean energy of the middle 80% of its filled states, over all its element's atoms, and its marks are the means around their 10% and 90% points. Its count includes its share of the bonds, so a formally empty shell has one too.", "What a shell has below the lowest energy that is counted, as in the 2s bands of N, O and F, is left out, so its count can be short.", "Energies are from the valence-band top, and states are counted down to −12 eV, or −17 for Pb 6s. A shell may have gaps between its marks, so its centre is a mean and needn't be a level. Weight in a distant band can pull a mark far out, and the centre too.", "The shares of the highest filled and the lowest empty state are means over any states that are degenerate with them. Those within 0.3 eV can differ, since a flatter band nearby can outweigh that state.", "The rest of the states lies in shells that aren't named, such as most elements' outer s, or in no orbital, as between the atoms. Most metals' empty p shells aren't projected on, so their neighbours' counts and shares take in part of that weight.", "The empty d shell of Ca is projected on for the shares, and not for the counts.", "The d shell of Ca is wide enough to take in part of the neighbours' states, so its weight in the filled states can be too high.", "These states are calculated without spin–orbit coupling, which would split Pb 6p, and could mix or swap the make-up of the band edges.", "The remaining notes are on the crystal's structure and ground state.", "The ground state's two gaps alone don't show whether spin–orbit coupling has inverted the bands.", "Without spin–orbit coupling, the gap in r²SCAN of a compound of Pb, Bi or Po can be far wider than the real one, as it is in PbTe and Bi₂Te₃.", "With spin–orbit coupling a gap in r²SCAN is usually too narrow, unless the bands are inverted, so it needn't be nearer the real one than the gap without."], "values": {"filled_shells": {"Pb 6s": {"electrons_per_atom": 1.7, "centre_eV": -8.04, "lower_mark_eV": -8.3, "upper_mark_eV": -7.1}, "Pb 6p": {"electrons_per_atom": 4.5, "centre_eV": -1.17, "lower_mark_eV": -2.4, "upper_mark_eV": -0.4}, "N 2p": {"electrons_per_atom": 4.9, "centre_eV": -2.68, "lower_mark_eV": -3.0, "upper_mark_eV": -1.6}, "H 1s": {"electrons_per_atom": 1.7, "centre_eV": -5.08, "lower_mark_eV": -5.3, "upper_mark_eV": -2.9}}, "shares_within_0.3_eV_of_the_valence_band_top_percent": {"Pb 6p": 67, "Ca 3d": 27, "the rest": 6}, "shares_within_0.3_eV_of_the_conduction_band_bottom_percent": {"Ca 3d": 81, "Pb 6p": 4, "N 2p": 1, "the rest": 13}, "shares_of_the_highest_filled_state_percent": {"Pb 6p": 78, "Ca 3d": 10, "N 2p": 1, "the rest": 11}, "shares_of_the_lowest_empty_state_percent": {"Ca 3d": 86, "the rest": 14}}, "structure": {"cell": {"a": 9.867}, "sites": [["Ca", "24e", 0.2398, 0, 0], ["Pb", "8c", 0.25, 0.25, 0.25], ["N", "4a", 0, 0, 0], ["H", "4b", 0.5, 0.5, 0.5]], "relaxed_in": "r²SCAN", "starting_structure": "a calculated one from the Alexandria database"}, "ground_state": {"method": "r²SCAN", "program": "our DFT code", "energy_above_hull_meV_per_atom": 0, "magnetic_order": "none"}, "run_times": {"this_property": ["Our DFT code, r²SCAN single point with density of states, 2 runs (10 atoms, 5×5×5 k-mesh, 10×10×10 k-mesh for the density of states): 5 to 15 s each on 16 vCPUs.", "Of these, the runs added for the analysis of the shells (methods run: r²SCAN) used 80 vCPU-seconds.", "Of these, the runs added for the analysis of the band edges (methods run: r²SCAN) used 4.0 vCPU-minutes.", "A calculation may also rest on runs that weren't added for it."]}}